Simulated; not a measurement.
{"formula": "SrAl3", "space_group": "P6_3/mmc", "property": "electric field gradients and quadrupole couplings", "method": {"name": "r²SCAN", "program": "dft", "known_error": "In our tests on 74 crystals, 83 quadrupole couplings of various elements lay typically 10% from the measured ones, and within 25% four times in five, though small ones can be far off."}, "notes": ["The gradients are for atoms at rest. Vzz is the tensor's principal value of largest size. A coupling is the size of eQVzz/h, for the isotope's tabulated quadrupole moment Q (Stone, IAEA, INDC(NDS)-0833, 2021)."], "caution": "Some of these results are doubtful; see the notes after them.", "structure": {"cell": {"a": 7.03, "c": 4.543}, "sites": [["Sr", "2c", "1/3", "2/3", 0.25], ["Al", "6h", 0.869, 0.738, 0.25]], "relaxed_in": "r²SCAN", "starting_structure": "a calculated one from the Open Quantum Materials Database"}, "values": {"sites": {"Sr": {"Vzz_1e21_V_per_m2": -1.23, "asymmetry": 0.0, "isotope": "87Sr", "quadrupole_coupling_size_MHz": 9.05, "highest_NQR_line_MHz": 1.51}, "Al": {"Vzz_1e21_V_per_m2": -0.35, "asymmetry": 0.84, "Vzz_axis": "along c", "isotope": "27Al", "quadrupole_coupling_size_MHz": 1.25, "highest_NQR_line_MHz": 0.34}}}, "ground_state": {"method": "r²SCAN", "program": "dft", "energy_above_hull_meV_per_atom": 86, "magnetic_order": "none"}, "notes_on_the_results": {"notes": ["At Al, a coarser mesh of k-points changes the gradient by 7%.", "By Löwdin's projections, Al's p orbital along the axis of Vzz holds 0.68 electrons, and the two across it 0.70 each on average. These counts move charge from anions to cations, so they compare only between sites with like neighbours, and to about 0.03 electron. In our tests an imbalance of under 0.2 electron followed the gradient poorly.", "At Sr, a coarser mesh of k-points may change the gradient by up to a quarter, or by 0.04 × 10²¹ V/m² where it is small.", "Where the asymmetry is near 1, Vzz's sign and axis say little.", "The remaining notes are on the crystal's structure and ground state.", "Another structure of this formula, one from Alexandria in space group P6_3/mmc too but with its atoms arranged differently, lies 41 meV per atom below the crystal."]}, "run_times": {"this_property": ["r²SCAN single point with electric field gradients (8 atoms, 2,592 k-points): 6 s on 16 vCPUs (Intel Xeon).", "r²SCAN single point with electric field gradients (8 atoms, 1,134 k-points): 12 s on 4 vCPUs (Intel Xeon).", "r²SCAN single point (8 atoms, 539 k-points): 12 s on 4 vCPUs (Intel Xeon).", "Together these used 3.2 vCPU-minutes."]}}